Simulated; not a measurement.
{"formula": "Pt9CuSb2", "space_group": "P4/mmm", "property": "Mössbauer parameters", "of": {"nucleus": "121Sb"}, "method": {"name": "r²SCAN", "program": "dft", "known_error": "In our tests its isomer shifts missed 16 measured ones by 0.5 mm/s on average, and its quadrupole couplings missed 83 measured ones of various elements, three of them Sb's, by 10% in the median."}, "notes": ["The parameters are for atoms at rest. Velocities are for the γ ray of 37.13 keV. The coupling is eQVzz, for the ground level's tabulated quadrupole moment Q of −543 mb (Stone, IAEA, INDC(NDS)-0833, 2021).", "The isomer shift is against InSb, from the density at the nucleus by a straight line that is fitted to the measured shifts of 16 sites. In our tests that line put InSb itself at +0.47 mm/s, and not at zero. How well it ranks similar crystals hasn't been tested.", "Spin–orbit coupling is left out, which can move the gradients at and beside Pt and Sb. In our tests it moved some heavy elements' by next to nothing, and Bi's in Bi₂Se₃ by over half."], "values": {"sites": {"Sb": {"isomer_shift_mm_per_s": 0.39, "quadrupole_coupling_mm_per_s": -0.3, "Vzz_1e21_V_per_m2": 0.68, "asymmetry": 0, "Vzz_axis": "along c"}}}, "structure": {"cell": {"a": 3.989, "c": 11.984}, "sites": [["Pt", "1a", 0, 0, 0], ["Pt", "2e", 0, 0.5, 0.5], ["Pt", "2g", 0, 0, 0.3349], ["Pt", "4i", 0, 0.5, 0.156], ["Cu", "1c", 0.5, 0.5, 0], ["Sb", "2h", 0.5, 0.5, 0.3151]], "relaxed_in": "r²SCAN", "starting_structure": "a calculated one from the Alexandria database"}, "ground_state": {"method": "r²SCAN", "program": "dft", "energy_above_hull_meV_per_atom": 48, "magnetic_order": "none"}, "notes_on_the_results": {"notes": ["By Löwdin's projections, Sb's valence shell holds 1.68 s and 3.07 p electrons, of which the p orbital along the axis of Vzz holds 1.02 electrons, and the two across it 1.02 each on average. These counts move charge from anions to cations, so they compare only between sites with like neighbours, and to about 0.03 electron. In our tests an imbalance of under 0.2 electron followed the gradient poorly. In a few test crystals an s electron was worth about −19 mm/s of shift, and a p electron +1."]}, "run_times": {"this_property": ["r²SCAN single point with electric field gradients (12 atoms, 968 k-points): 22 s on 16 vCPUs (Intel Xeon).", "r²SCAN single point with electric field gradients (12 atoms, 486 k-points): 27 s on 4 vCPUs (AMD EPYC).", "r²SCAN single point (12 atoms, 486 k-points): 44 s on 4 vCPUs (AMD EPYC).", "Together these used 11 vCPU-minutes."]}}